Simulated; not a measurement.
{"formula": "InGa3P4", "space_group": "P-43m", "property": "Seebeck coefficient against doping and temperature", "of": {"carriers": "electrons"}, "method": {"name": "Boltzmann equation at a constant relaxation time, on HSE06's bands with spin–orbit coupling, as our own script fitted them to its levels and r²SCAN's", "program": "The DFT code and BoltzTraP2 26.3.1"}, "notes": ["BoltzTraP2 interpolated the bands from 166 k-points that symmetry leaves distinct, and misses further points near the edges by about 1 meV.", "Each mass is that of one parabolic band with as many electrons and the same conductivity or Seebeck coefficient.", "While one sign of carrier conducts, the coefficient depends on how the relaxation time changes with energy, and not on its length. The second set of values has scattering in proportion to the density of states, which in doped crystals missed measurements by more, nearly always falling short, and sometimes had the wrong sign.", "Doping only moves the Fermi level in the static crystal's bands, which is crude at 10²¹ per cm³. Phonon drag and polarons are left out, and whether the crystal can be so doped or so heated isn't calculated.", "The remaining notes are on the crystal's structure and ground state.", "The gap in r²SCAN is typically 20 to 30% too narrow, by our tests."], "caution": "Some of these results are doubtful; see the notes after them.", "values": {"net_doping_per_cm3": [1e+18, 1e+19, 1e+20, 1e+21], "seebeck_coefficient_microvolt_per_K": {"300 K": [-266, -113, -107, -51], "600 K": [-446, -279, -198, -98], "900 K": [-609, -420, -270, -138]}, "seebeck_coefficient_with_scattering_by_density_of_states_microvolt_per_K": {"300 K": [-205, -48, 25, -25], "600 K": [-306, -123, -1, -41], "900 K": [-401, -209, -56, -50]}, "conductivity_over_relaxation_time_1e18_per_ohm_m_s": {"300 K": [0.15, 1.3, 8.9, 72], "600 K": [0.12, 1.1, 8.4, 70], "900 K": [0.09, 0.88, 7.9, 69]}, "fermi_level_above_the_conduction_band_bottom_eV": {"300 K": [-0.01, 0.09, 0.23, 0.42], "600 K": [-0.1, 0.03, 0.19, 0.41], "900 K": [-0.25, -0.07, 0.13, 0.39]}, "conductivity_mass_in_electron_masses": {"300 K": [0.18, 0.21, 0.32, 0.39], "600 K": [0.24, 0.26, 0.33, 0.4], "900 K": [0.31, 0.32, 0.36, 0.41]}, "seebeck_mass_in_electron_masses": {"300 K": [0.17, 0.19, 0.84, 1.7], "600 K": [0.35, 0.43, 1.0, 1.8], "900 K": [0.82, 0.88, 1.2, 1.8]}, "highest_power_factor_over_relaxation_time_1e10_W_per_m_K2_s": {"300 K": 22, "600 K": 68, "900 K": 130}, "doping_at_that_power_factor_per_cm3": {"300 K": 4e+20, "600 K": 1e+21, "900 K": 1e+21}, "seebeck_coefficient_at_that_power_factor_microvolt_per_K": {"300 K": -79, "600 K": -98, "900 K": -138}, "with_a_coefficient_of_at_least_100_microvolt_per_K": {"highest_power_factor_over_relaxation_time_1e10_W_per_m_K2_s": {"300 K": 18, "600 K": 68}, "doping_at_that_power_factor_per_cm3": {"300 K": 2e+20, "600 K": 1e+21}, "seebeck_coefficient_at_that_power_factor_microvolt_per_K": {"300 K": -100, "600 K": -100}}, "gap_of_these_bands_eV": 2.01}, "structure": {"cell": {"a": 5.566}, "sites": [["In", "1a", 0, 0, 0], ["Ga", "3c", 0, 0.5, 0.5], ["P", "4e", 0.2602, 0.2602, 0.2602]], "relaxed_in": "r²SCAN", "starting_structure": "an ordered model of a disordered alloy, made by putting other elements into a structure from the Materials Project or the Crystallography Open Database and relaxing it with the learned potential PET-OMat"}, "ground_state": {"method": "r²SCAN", "program": "dft", "energy_above_hull_meV_per_atom": 25, "magnetic_order": "none"}, "notes_on_the_results": {"notes": ["The bands are r²SCAN's, corrected by a fit to HSE06's own levels at 49 k-points. Near the edges the fit misses a point that is left out of it by about 2 meV, on average.", "The bands have a gap of 2.01 eV, against a gap of 1.57 eV in r²SCAN with spin–orbit coupling.", "Within 0.3 eV of their bottom, the conduction bands have minima at Γ (one valley), at R (one valley, shared by 3 bands, 0.18 eV higher), at Γ (one valley, 0.27 eV higher) and at Γ (one valley, shared by 2 bands, 0.29 eV higher). Valleys with a barrier of under 15 meV between them count as one.", "The highest power factor is sought among the dopings of 10¹⁷ to 10²¹ per cm³ that give the coefficient the carriers' own sign, and leave the Fermi level within 0.5 eV of the gap. At 600 and 900 K it is still rising at one of those limits. At 300 and 600 K its coefficient is under 100 μV/K in size, so the carriers' own conduction of heat would leave a poor thermoelectric."], "on_the_method": {"known_error": "In our only tests with gaps over 1 eV in r²SCAN, on three oxides and TiCoSb, whose gaps reach 2.2 eV, it fell short of all 14 measured coefficients, typically by a third."}}, "run_times": {"this_property": ["r²SCAN+SOC single point with band energies, 3 runs (8 atoms, 54 k-points): from 12 s (bands at 6 k-points) to 20 s (bands at 19 k-points) on 4 vCPUs (AMD EPYC), summing to 46 s.", "r²SCAN+SOC single point with band energies, 3 runs (8 atoms, 54 k-points): from 8 s (bands at 23 k-points) to 15 s (bands at 82 k-points) on 16 vCPUs (AMD EPYC), summing to 38 s.", "Gaussian-process model of a hybrid's correction to the bands, 3 runs: 2 s each on 4 vCPUs, summing to 6 s.", "HSE06+SOC single point with band energies, 2 runs (8 atoms, 32 k-points, light settings): 2.4 min (bands at 24 k-points) and 2.4 min (bands at 19 k-points) on 16 vCPUs (AMD EPYC).", "BoltzTraP2, band interpolation and Boltzmann transport (8 atoms, 20 bands, 166 irreducible k-points): 12 s on 4 vCPUs (AMD EPYC).", "BoltzTraP2, band interpolation and search for valleys (8 atoms, 20 bands, 166 irreducible k-points): 13 s on 4 vCPUs (AMD EPYC).", "Together these used 93 vCPU-minutes."]}}